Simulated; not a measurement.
{"material": "amorphous Zr₁O₁.₇₁N₀.₁₉ on monolayer MoS₂", "family": "amorphous insulators on monolayer channels", "design": {"channel": "MoS2", "host": "Zr", "guest": null, "share": 0.3, "nitrogen": 0.1}, "what": "one periodic stack of amorphous Zr₁O₁.₇₁N₀.₁₉ and monolayer MoS₂, with two interfaces", "formula": "Mo12Zr38H8N8O68S24", "method": "A stack is periodic, with one perfect trigonal prismatic sheet of 12 formula units between the two faces of a film of the insulator. The film was melted and quenched alone by the learned potential PET-MAD, with every mass set to 25 u, and four hydrogens on each face, which extra anions balance (two H₂O in an oxide). Restraints kept it within 21 Å, the anions apart, and each hydrogen on an anion near its face. That potential, with D3's dispersion, laid the sheet on the film and set the stack's height. Then r²SCAN+rVV10 relaxed its atoms for up to about eight steps at Γ, and r²SCAN at one other k-point lined up the sheet and the film's middle by the potentials at their atoms. The insulator's edges are medians over 6 cells of the glass alone, which PET-MAD quenched and r²SCAN relaxed. They are from PBE0 with 1/ε∞ of exact exchange, in one snapshot of PET-MAD's zero-point and 300 K vibrations. The sheet is cut from the 2H crystal, as r²SCAN+rVV10 relaxes that. Its edges are the free sheet's in HSE06, each moved as spin–orbit coupling moves r²SCAN's. The code is our DFT code, but for the crystal, the spin–orbit shifts and the glass's ε∞, which are VASP's.", "check_against_measurements": {"summary": "This method failed its check, against 20 barriers for holes by photoemission on MoS₂ and WS₂ of one or more layers. A change of insulator was 1.31 eV off (root mean square), where 0.5 was allowed and predicting no change gives 1.28. The values were 1.0 eV off, and the worst, one each of TiO₂ and ZnO, 2.5 eV. Three changes of channel on silica were 0.95 eV off, against 0.57. Six conduction edges by internal photoemission were from 0.4 eV too low to 1.4 eV too high. These figures are from before hydrogen was tethered to the anions in the melt. The channel's gap, which the barrier for electrons subtracts, is unchecked, as are the density, the permittivity and the bonds.", "properties": {}}, "caveats": ["The barriers rest on the dipoles of the film's faces, which the potential and the assumed amount of hydrogen set, and the standard errors leave that out. The potential feels no long-range field, and nothing keeps a film unpolarised. So a stack's barriers are for the film's middle, between faces whose own can differ by 2 eV. An insulator that is grown on a sheet may meet it quite differently, and its screening of the sheet's gap isn't included.", "A stack has a gap if r²SCAN gives it over 0.3 eV at its one k-point. The others are averaged in, and the mean is unsound if they are the majority.", "By our own rule, a cell is partly crystallised if its cations' strongest Bragg peak is over half a perfect crystal's. Glassy ones have 0.15 to 0.4 of it, and some lie between.", "The hybrid's gaps of these glasses can miss those of real films by about 2 eV either way. Silica's is 9.9 eV against a measured 8.9 (Afanas'ev and Stesmans, 2000).", "The quick quench leaves defects in some films, such as molecules of water, or silicon with under four anions."], "against_photoemission": "This very pair wasn't compared. In the check's ZrO₂ on monolayer MoS₂, the barrier for holes is 1.51 eV below one group's measured value. In the check's ZrO₂ on multilayer MoS₂, the barrier for holes is 0.23 eV above one group's measured value. Those two groups' measurements conflict by about 1.7 eV, once the calculated change with thickness is allowed for. Nitrogen moves the valence edge, and this design may miss by another amount.", "this_stack": {"electron_barrier_ev": 1.499, "hole_barrier_ev": 1.147, "r2scan_gap_at_one_k_point_ev": 2.074}, "mean_of_all_stacks": {"electron_barrier_ev": 1.592, "hole_barrier_ev": 1.056, "percent_with_a_gap": 100.0}, "partly_crystallised": false, "strongest_bragg_peak_of_the_cations": 0.48, "closest_pair_across_without_hydrogen": {"atoms": "S–O", "angstrom": 3.0}, "hydrogens_on_no_anion": 0, "quench_ps": 13.8, "structure_from_learned_potential": {"lattice_angstrom": [[11.0, 0.0, 0.0], [-5.5, 9.526, 0.0], [0.0, 0.0, 24.292]], "sites_fractional": [["Mo", 0.1645, 0.6607, 0.0583], ["S", 0.831, 0.3266, 0.9947], ["S", 0.8311, 0.3291, 0.1228], ["Mo", 0.331, 0.994, 0.0579], ["S", 0.9969, 0.6588, 0.9947], ["S", 0.9973, 0.6619, 0.1216], ["Mo", 0.1641, 0.1618, 0.0582], ["S", 0.8299, 0.8317, 0.9949], ["S", 0.8307, 0.8272, 0.1217], ["Mo", 0.3303, 0.4942, 0.0581], ["S", 0.9977, 0.1614, 0.9948], ["S", 0.9987, 0.1619, 0.1231], ["Mo", 0.4977, 0.8278, 0.0584], ["S", 0.1638, 0.494, 0.9945], ["S", 0.1651, 0.4955, 0.1224], ["Mo", 0.4962, 0.3271, 0.0575], ["S", 0.1651, 0.996, 0.9937], ["S", 0.164, 0.9944, 0.1216], ["Mo", 0.6627, 0.6605, 0.0575], ["S", 0.3295, 0.3281, 0.9939], ["S", 0.3306, 0.3281, 0.122], ["Mo", 0.8315, 0.9967, 0.0592], ["S", 0.4964, 0.6612, 0.9939], ["S", 0.4975, 0.6607, 0.122], ["Mo", 0.665, 0.1611, 0.0593], ["S", 0.3311, 0.827, 0.9941], ["S", 0.3306, 0.8281, 0.1223], ["Mo", 0.8295, 0.4933, 0.0581], ["S", 0.5003, 0.1607, 0.9946], ["S", 0.4965, 0.1614, 0.122], ["Mo", 0.9978, 0.8281, 0.0575], ["S", 0.6629, 0.4929, 0.9933], ["S", 0.6614, 0.494, 0.121], ["Mo", 0.9979, 0.3277, 0.0588], ["S", 0.6654, 0.9959, 0.9953], ["S", 0.6639, 0.9943, 0.1231], ["Zr", 0.9772, 0.2229, 0.6018], ["O", 0.4794, 0.3738, 0.3811], ["O", 0.6439, 0.6303, 0.3214], ["Zr", 0.3185, 0.3923, 0.6547], ["Zr", 0.2802, 0.249, 0.4122], ["O", 0.4582, 0.8049, 0.6315], ["O", 0.4019, 0.6528, 0.5317], ["O", 0.8938, 0.7033, 0.6678], ["O", 0.0903, 0.8035, 0.8799], ["O", 0.1532, 0.0164, 0.7798], ["O", 0.0996, 0.7299, 0.7685], ["Zr", 0.4897, 0.7349, 0.7071], ["O", 0.0246, 0.0431, 0.4658], ["Zr", 0.9988, 0.9126, 0.4018], ["O", 0.2256, 0.4209, 0.5816], ["O", 0.9508, 0.4329, 0.7022], ["Zr", 0.5274, 0.9447, 0.8262], ["Zr", 0.143, 0.5805, 0.7408], ["Zr", 0.8661, 0.3904, 0.5225], ["O", 0.3235, 0.9766, 0.7029], ["N", 0.6618, 0.1402, 0.8632], ["Zr", 0.7676, 0.2265, 0.6977], ["O", 0.9175, 0.8321, 0.3199], ["Zr", 0.5853, 0.3104, 0.598], ["Zr", 0.3632, 0.9679, 0.6205], ["O", 0.4763, 0.5284, 0.7057], ["Zr", 0.4167, 0.4927, 0.7972], ["Zr", 0.6333, 0.9648, 0.4166], ["O", 0.5853, 0.84, 0.8758], ["N", 0.5912, 0.9279, 0.7453], ["O", 0.5982, 0.1333, 0.4215], ["Zr", 0.4724, 0.2108, 0.723], ["O", 0.9739, 0.9683, 0.7014], ["O", 0.584, 0.4885, 0.4838], ["O", 0.5291, 0.9636, 0.3305], ["Zr", 0.17, 0.0556, 0.5411], ["N", 0.8867, 0.5634, 0.4801], ["Zr", 0.3553, 0.6744, 0.4527], ["O", 0.0134, 0.0659, 0.5834], ["O", 0.7676, 0.5005, 0.5752], ["O", 0.3757, 0.4998, 0.4408], ["Zr", 0.9194, 0.5385, 0.6385], ["O", 0.2208, 0.9477, 0.4887], ["Zr", 0.6149, 0.3279, 0.4318], ["O", 0.0257, 0.4876, 0.8116], ["Zr", 0.0944, 0.7328, 0.506], ["Zr", 0.386, 0.4482, 0.5239], ["O", 0.7899, 0.4223, 0.8595], ["O", 0.1536, 0.6119, 0.4491], ["O", 0.8315, 0.3028, 0.6117], ["O", 0.8191, 0.6341, 0.7793], ["O", 0.4141, 0.1959, 0.4542], ["O", 0.2737, 0.5597, 0.675], ["Zr", 0.9613, 0.189, 0.4435], ["O", 0.6105, 0.6921, 0.7779], ["O", 0.6433, 0.2727, 0.5154], ["Zr", 0.1141, 0.8748, 0.7091], ["Zr", 0.9395, 0.6191, 0.8335], ["O", 0.6978, 0.2634, 0.7662], ["Zr", 0.5852, 0.5953, 0.3971], ["N", 0.3046, 0.2275, 0.6983], ["Zr", 0.2653, 0.0074, 0.8455], ["O", 0.1371, 0.9337, 0.6255], ["Zr", 0.7745, 0.6543, 0.5116], ["O", 0.5335, 0.0135, 0.5634], ["Zr", 0.6823, 0.7377, 0.857], ["Zr", 0.9658, 0.5451, 0.4021], ["Zr", 0.6923, 0.5857, 0.715], ["O", 0.267, 0.8054, 0.5611], ["N", 0.3759, 0.1277, 0.5709], ["O", 0.723, 0.7716, 0.5694], ["O", 0.045, 0.7677, 0.4191], ["O", 0.5562, 0.1457, 0.6571], ["O", 0.8305, 0.0397, 0.3902], ["O", 0.389, 0.1875, 0.8837], ["O", 0.7041, 0.7808, 0.6812], ["O", 0.8831, 0.3426, 0.4361], ["Zr", 0.6325, 0.9052, 0.5724], ["Zr", 0.7893, 0.9434, 0.747], ["O", 0.7709, 0.5187, 0.2332], ["O", 0.7724, 0.7394, 0.4365], ["O", 0.9493, 0.1954, 0.8702], ["O", 0.1787, 0.0698, 0.3724], ["O", 0.3437, 0.6436, 0.7731], ["O", 0.5242, 0.7491, 0.3982], ["Zr", 0.1175, 0.1746, 0.7418], ["O", 0.826, 0.683, 0.8905], ["O", 0.2453, 0.2559, 0.5024], ["O", 0.8413, 0.9178, 0.8209], ["N", 0.0422, 0.5512, 0.5682], ["O", 0.9732, 0.8079, 0.5445], ["Zr", 0.8957, 0.8713, 0.6224], ["O", 0.4463, 0.1012, 0.7957], ["O", 0.2153, 0.3417, 0.7894], ["O", 0.3397, 0.8801, 0.857], ["Zr", 0.8674, 0.2771, 0.8216], ["O", 0.6973, 0.9705, 0.4941], ["O", 0.509, 0.5385, 0.8678], ["O", 0.0998, 0.2741, 0.6701], ["O", 0.9624, 0.2639, 0.5229], ["Zr", 0.5794, 0.2812, 0.8456], ["O", 0.137, 0.6905, 0.6668], ["O", 0.4243, 0.8792, 0.4556], ["O", 0.7511, 0.4879, 0.3784], ["O", 0.5274, 0.3804, 0.7812], ["N", 0.6687, 0.4083, 0.6764], ["O", 0.4689, 0.4157, 0.5947], ["O", 0.1261, 0.2989, 0.4007], ["N", 0.8878, 0.1656, 0.7491], ["O", 0.9863, 0.5995, 0.324], ["Zr", 0.8126, 0.6075, 0.3052], ["Zr", 0.4447, 0.0529, 0.4956], ["Zr", 0.2438, 0.6263, 0.5987], ["O", 0.7887, 0.0367, 0.6247], ["H", 0.8539, 0.8628, 0.3076], ["H", 0.476, 0.8782, 0.3099], ["H", 0.4719, 0.0068, 0.3345], ["H", 0.8142, 0.4773, 0.2118], ["H", 0.8998, 0.749, 0.9143], ["H", 0.9195, 0.0963, 0.867], ["H", 0.6852, 0.1289, 0.9029], ["H", 0.1617, 0.7832, 0.8935]]}, "structure_after_r2scan": {"lattice_angstrom": [[11.0, 0.0, 0.0], [-5.5, 9.526, 0.0], [0.0, 0.0, 24.292]], "sites_fractional": [["Mo", 0.1461, 0.6587, 0.0615], ["S", 0.8122, 0.3247, 0.9978], ["S", 0.8134, 0.3268, 0.1264], ["Mo", 0.3128, 0.992, 0.0613], ["S", 0.9787, 0.6567, 0.9976], ["S", 0.9791, 0.6594, 0.1255], ["Mo", 0.1461, 0.1592, 0.0613], ["S", 0.8118, 0.8284, 0.9975], ["S", 0.8121, 0.8242, 0.1254], ["Mo", 0.3126, 0.492, 0.061], ["S", 0.9789, 0.1593, 0.9976], ["S", 0.9804, 0.1596, 0.1263], ["Mo", 0.4793, 0.8255, 0.0616], ["S", 0.1453, 0.4917, 0.9969], ["S", 0.147, 0.4927, 0.1258], ["Mo", 0.4787, 0.3252, 0.0609], ["S", 0.1467, 0.9931, 0.9967], ["S", 0.1456, 0.9918, 0.1253], ["Mo", 0.6449, 0.6583, 0.0606], ["S", 0.3122, 0.3254, 0.9965], ["S", 0.3128, 0.3257, 0.1254], ["Mo", 0.8128, 0.9934, 0.0623], ["S", 0.4782, 0.6591, 0.9967], ["S", 0.4793, 0.6582, 0.1254], ["Mo", 0.6462, 0.1588, 0.0628], ["S", 0.3128, 0.8251, 0.9971], ["S", 0.3125, 0.8255, 0.1258], ["Mo", 0.8114, 0.4919, 0.0616], ["S", 0.4817, 0.1583, 0.9978], ["S", 0.4782, 0.1591, 0.1261], ["Mo", 0.9793, 0.8256, 0.0609], ["S", 0.6452, 0.4908, 0.9963], ["S", 0.6436, 0.4922, 0.1248], ["Mo", 0.9798, 0.3258, 0.0619], ["S", 0.6465, 0.9934, 0.998], ["S", 0.6454, 0.9913, 0.1267], ["Zr", 0.9543, 0.1982, 0.6044], ["O", 0.487, 0.3747, 0.3803], ["O", 0.6546, 0.6315, 0.32], ["Zr", 0.32, 0.3946, 0.6519], ["Zr", 0.2884, 0.2501, 0.413], ["O", 0.4567, 0.8021, 0.6318], ["O", 0.4391, 0.6784, 0.5274], ["O", 0.8985, 0.7101, 0.6676], ["O", 0.0919, 0.8012, 0.8804], ["O", 0.16, 0.0238, 0.778], ["O", 0.0958, 0.7319, 0.7678], ["Zr", 0.4888, 0.7299, 0.7076], ["O", 0.0394, 0.0478, 0.4669], ["Zr", 0.0036, 0.9167, 0.4009], ["O", 0.2573, 0.4509, 0.5783], ["O", 0.9553, 0.4449, 0.7011], ["Zr", 0.5268, 0.9393, 0.8277], ["Zr", 0.1458, 0.5843, 0.7416], ["Zr", 0.8751, 0.3918, 0.5227], ["O", 0.3262, 0.9744, 0.7037], ["N", 0.6645, 0.1382, 0.8633], ["Zr", 0.7657, 0.2528, 0.698], ["O", 0.9257, 0.8321, 0.3191], ["Zr", 0.5927, 0.3101, 0.5968], ["Zr", 0.3701, 0.9667, 0.621], ["O", 0.4774, 0.5237, 0.7035], ["Zr", 0.4148, 0.4879, 0.7971], ["Zr", 0.6454, 0.9686, 0.4133], ["O", 0.592, 0.839, 0.8766], ["N", 0.5863, 0.9205, 0.7469], ["O", 0.6163, 0.1389, 0.4183], ["Zr", 0.4582, 0.1977, 0.7244], ["O", 0.977, 0.972, 0.698], ["O", 0.5948, 0.4885, 0.4815], ["O", 0.5552, 0.971, 0.3255], ["Zr", 0.1804, 0.0586, 0.5415], ["N", 0.8975, 0.5649, 0.4791], ["Zr", 0.3684, 0.6804, 0.4496], ["O", 0.0209, 0.0637, 0.5827], ["O", 0.7739, 0.502, 0.5734], ["O", 0.387, 0.5046, 0.4405], ["Zr", 0.9254, 0.5489, 0.6371], ["O", 0.2306, 0.9505, 0.4888], ["Zr", 0.6224, 0.3272, 0.43], ["O", 0.0244, 0.4888, 0.8112], ["Zr", 0.103, 0.7368, 0.5055], ["Zr", 0.4051, 0.4588, 0.5231], ["O", 0.7905, 0.423, 0.8617], ["O", 0.1667, 0.6213, 0.4483], ["O", 0.8262, 0.2976, 0.6108], ["O", 0.8114, 0.6288, 0.7814], ["O", 0.4229, 0.1924, 0.4516], ["O", 0.2723, 0.5571, 0.6763], ["Zr", 0.9699, 0.1905, 0.4464], ["O", 0.6022, 0.6787, 0.7765], ["O", 0.6506, 0.2737, 0.5142], ["Zr", 0.1155, 0.8787, 0.7068], ["Zr", 0.9392, 0.6196, 0.8339], ["O", 0.6957, 0.2687, 0.7703], ["Zr", 0.5953, 0.5963, 0.3954], ["N", 0.3015, 0.225, 0.6949], ["Zr", 0.2659, 0.0057, 0.8452], ["O", 0.1517, 0.9365, 0.6237], ["Zr", 0.783, 0.6534, 0.51], ["O", 0.5452, 0.0149, 0.564], ["Zr", 0.6846, 0.7364, 0.8534], ["Zr", 0.9776, 0.5488, 0.4021], ["Zr", 0.6953, 0.5882, 0.7143], ["O", 0.2782, 0.8081, 0.559], ["N", 0.3878, 0.128, 0.5702], ["O", 0.721, 0.7581, 0.5677], ["O", 0.0503, 0.7717, 0.4185], ["O", 0.5569, 0.1496, 0.659], ["O", 0.8464, 0.0394, 0.3911], ["O", 0.3899, 0.1829, 0.8842], ["O", 0.7025, 0.7777, 0.6817], ["O", 0.8996, 0.3464, 0.4372], ["Zr", 0.6166, 0.8803, 0.564], ["Zr", 0.7887, 0.9544, 0.7417], ["O", 0.7684, 0.4976, 0.2355], ["O", 0.7798, 0.7413, 0.4355], ["O", 0.9526, 0.1901, 0.8652], ["O", 0.1821, 0.0751, 0.3715], ["O", 0.3437, 0.6423, 0.7742], ["O", 0.5351, 0.7526, 0.3948], ["Zr", 0.1176, 0.1761, 0.7386], ["O", 0.8285, 0.6902, 0.8907], ["O", 0.2654, 0.2634, 0.5042], ["O", 0.8384, 0.9177, 0.814], ["N", 0.0471, 0.555, 0.5681], ["O", 0.9786, 0.8072, 0.5443], ["Zr", 0.8912, 0.8715, 0.6192], ["O", 0.4464, 0.0947, 0.7967], ["O", 0.2097, 0.3452, 0.7846], ["O", 0.3402, 0.8775, 0.8592], ["Zr", 0.8677, 0.2769, 0.8211], ["O", 0.7079, 0.972, 0.4916], ["O", 0.5105, 0.5376, 0.8673], ["O", 0.1006, 0.2739, 0.664], ["O", 0.9685, 0.2614, 0.5267], ["Zr", 0.5819, 0.2816, 0.8454], ["O", 0.1445, 0.6966, 0.666], ["O", 0.4399, 0.8857, 0.4536], ["O", 0.7611, 0.4902, 0.3778], ["O", 0.516, 0.3682, 0.7816], ["N", 0.6869, 0.414, 0.6763], ["O", 0.4779, 0.4144, 0.5947], ["O", 0.1359, 0.3029, 0.4052], ["N", 0.8848, 0.1748, 0.7437], ["O", 0.9965, 0.6026, 0.3236], ["Zr", 0.8218, 0.605, 0.304], ["Zr", 0.4549, 0.0545, 0.4961], ["Zr", 0.2471, 0.6307, 0.6002], ["O", 0.7834, 0.0048, 0.6197], ["H", 0.8641, 0.8643, 0.3055], ["H", 0.5024, 0.8885, 0.3032], ["H", 0.5105, 0.0272, 0.3231], ["H", 0.8113, 0.4525, 0.2162], ["H", 0.9009, 0.7538, 0.9156], ["H", 0.9201, 0.0902, 0.8627], ["H", 0.6889, 0.1255, 0.9027], ["H", 0.1677, 0.7824, 0.8898]]}, "definitions": "The barrier for holes is the channel's valence edge less the insulator's, and that for electrons is the insulator's conduction edge less the channel's. By our own rule, the glass's valence edge passes over one filled level for every 20 anions, which in oxides usually puts it 0.2 to 0.7 eV under the highest, and with nitrogen can put it further. Its conduction edge passes over up to as many empty levels that are spread over fewer than ten atoms.", "run_times": ["r²SCAN and HSE06 on the channel in our DFT code, 2 runs (3 to 12 atoms): 8 to 30 s each on 16 vCPUs (AMD EPYC, Intel Xeon).", "melt, quench and vibrations of the glass with PET-MAD, 6 runs (99 atoms): 1,173 to 2,043 s each on 4 vCPUs (AMD EPYC, Intel Xeon).", "r²SCAN relaxation of the glass in our DFT code, 6 runs (99 atoms): 108 to 392 s each on 16 vCPUs (AMD EPYC).", "levels of the glass in our DFT code, once with HSE06 and twice with dielectric-dependent PBE0, 6 runs (99 atoms): 217 to 528 s each on 16 vCPUs (AMD EPYC, Intel Xeon).", "melt and quench of the film with PET-MAD, 16 runs (122 atoms): 1,449 to 2,379 s each on 4 vCPUs (AMD EPYC).", "relaxation of the sheet on the film with PET-MAD and D3, 16 runs (158 atoms): 440 to 732 s each on 4 vCPUs (AMD EPYC).", "r²SCAN+rVV10 relaxation of the stack in our DFT code, 16 runs (158 atoms): 68 to 264 s each on 16 vCPUs (AMD EPYC, Intel Xeon)."]}